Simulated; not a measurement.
{"formula": "MnTaO5", "space_group": "Pnma", "property": "effective masses", "method": {"name": "r²SCAN+U without spin–orbit coupling or phonons, as the bare bands' conductivity masses, averaged over each edge's carriers at 300 K", "program": "The DFT code and BoltzTraP2 26.3.1"}, "notes": ["A carrier's mass is the harmonic mean over directions.", "The distance to the next band is the least at one k-point, among the states within 0.1 eV of the edge.", "Spin–orbit coupling on its heavy atoms can change the masses markedly.", "The moments are held in their order, which a real crystal may have lost at 300 K. Another order, even of nearly the same energy, can halve or double a heavy mass.", "These masses can depend strongly on the U, and with the same U two codes differed by a quarter in one of our tests. Real carriers in such a crystal may hop as small polarons, which are left out.", "Coordinates of k are in the reciprocal axes of the conventional cell.", "The remaining notes are on the crystal's structure and ground state.", "In our tests on oxides, the gap in r²SCAN with a U missed measured ones by 0.5 eV on average, and was about as often too wide as too narrow.", "r²SCAN+U can choose the wrong magnetic order, or give one to a crystal that really has none."], "caution": "Some of these results are doubtful; see the notes after them.", "structure": {"cell": {"a": 11.726, "b": 5.525, "c": 6.895}, "sites": [["Mn", "4c", 0.1551, 0.25, 0.4708], ["Ta", "4c", 0.4421, 0.25, 0.6613], ["O", "4a", 0, 0, 0], ["O", "4c", 0.0832, 0.25, 0.683], ["O", "4c", 0.2956, 0.25, 0.5239], ["O", "8d", 0.123, 0.5005, 0.3485]], "relaxed_in": "r²SCAN+U (U = 1.7 eV on Mn)", "starting_structure": "a guess, made by putting other elements into another crystal's structure, and relaxing or resizing it with learned potentials"}, "values": {"electron_mass_mₑ": 2.4, "electron_masses_by_direction_mₑ": {"along a": 0.92, "along c": 11, "along b": 12}, "electron_density_of_states_mass_mₑ": 4.4, "effective_density_of_conduction_states_at_300_K_per_cm3": 2.3e+20, "conduction_bottom_at": "zone-boundary point k = (0, 0.5, 0.5)", "distance_to_the_next_conduction_band_of_its_spin_eV": 0.04, "hole_mass_mₑ": 4.5, "hole_masses_by_direction_mₑ": {"along b": 2.4, "along a": 6.1, "along c": 12}, "hole_density_of_states_mass_mₑ": 5.8, "effective_density_of_valence_states_at_300_K_per_cm3": 3.5e+20, "valence_top_at": "zone-boundary point k = (0, 0.5, 0)", "distance_to_the_next_valence_band_of_its_spin_eV": 0.0}, "ground_state": {"method": "r²SCAN+U", "program": "dft", "energy_above_hull_meV_per_atom": 223, "magnetic_order": "antiferromagnetic"}, "notes_on_the_results": {"notes": ["The gap of these bands, 1.65 eV, is well under HSE06's, 2.86, but HSE06 can overstate the gaps of such compounds, so either may be the nearer."], "on_the_method": {"known_error": "We have no test on magnets or on bands as narrow as its holes', whose masses depend strongly on the functional and the U, and whose real carriers often hop as small polarons."}}, "run_times": {"this_property": ["r²SCAN+U single point with band energies, 6 runs (28 atoms, 80 k-points, spin-polarised): from 50 s (bands at 30 k-points) to 3.0 min (bands at 320 k-points) on 16 vCPUs (AMD EPYC), summing to 13 min.", "BoltzTraP2, band interpolation and Boltzmann transport (28 atoms, 20 bands, 483 irreducible k-points): 17 s on 4 vCPUs (AMD EPYC).", "Together these used 3.5 vCPU-hours."]}}